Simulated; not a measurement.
{"formula": "SrNbO3", "space_group": "Pnma", "property": "Seebeck coefficient against doping and temperature", "of": {"carriers": "electrons"}, "method": {"name": "Boltzmann equation at a constant relaxation time, on HSE06's bands with spin–orbit coupling, as our own script fitted them to its levels and r²SCAN's", "program": "The DFT code and BoltzTraP2 26.3.1", "known_error": "In our tests on five undoped semimetals at 300 K, it had the wrong sign in two, and missed the measured coefficients by 8 to 79 μV/K, while it gave another, Fe₂VAl, a false gap of about 1 eV. In later tests with the DFT code on ScAs and WSi₂, whose bands overlap by over 1 eV, it had the right signs, and missed their small coefficients by up to 7 μV/K. Our only test on a doped crystal whose bands overlap by over 0.1 eV in r²SCAN was Cu₃SbSe₄, which is really a semiconductor, and there it missed measured coefficients by up to 370 μV/K."}, "notes": ["Each mass is that of one parabolic band with as many electrons and the same conductivity or Seebeck coefficient. Those are of the electrons alone, and count the undoped crystal's own among them. The Seebeck mass is null where no such band was found.", "The values without an axis are for grains of all orientations side by side.", "While one sign of carrier conducts, the coefficient depends on how the relaxation time changes with energy, and not on its length. The second set of values has scattering in proportion to the density of states, which in doped crystals missed measurements by more, nearly always falling short, and sometimes had the wrong sign. Among undoped semimetals it had the measured sign in CoSi, NbP, NbAs, TaAs and ScAs, but on r²SCAN's bands not in Fe₂VAl.", "Doping only moves the Fermi level in the static crystal's bands, which is crude at 10²¹ per cm³. Phonon drag and polarons are left out, and whether the crystal can be so doped or so heated isn't calculated."], "caution": "Some of these results are doubtful; see the notes after them.", "values": {"seebeck_coefficient_microvolt_per_K": null}, "structure": {"cell": {"a": 5.687, "b": 8.08, "c": 5.692}, "sites": [["Sr", "4c", 0.0119, 0.25, 0.5001], ["Nb", "4a", 0, 0, 0], ["O", "4c", 0.4965, 0.25, 0.4687], ["O", "8d", 0.224, 0.5158, 0.276]], "relaxed_in": "r²SCAN", "starting_structure": "a measured one from the Crystallography Open Database"}, "ground_state": {"method": "r²SCAN", "program": "dft", "energy_above_hull_meV_per_atom": 0, "magnetic_order": "none"}, "notes_on_the_results": {"notes": ["The interpolation misses further points by about 24 meV, which is more than our check allows. So the figures are only a guide, and aren't counted as this crystal's values.", "The bands are r²SCAN's, corrected by a fit to HSE06's own levels at 62 k-points. Near the edges the fit misses a point that is left out of it by about 23 meV, on average.", "The bands have an overlap of 2.02 eV, against an overlap of 1.80 eV in r²SCAN with spin–orbit coupling. A narrow gap or an overlap can change much with the method, and these results with it. HSE06 was made self-consistent on a thin k-mesh, which can widen a narrow gap by about 0.05 eV.", "Within 0.3 eV of their bottom, the conduction bands have minima at Γ (one valley) and at Γ (one valley, 0.22 eV higher).", "BoltzTraP2 interpolated the bands from 726 k-points that symmetry leaves distinct, and misses further points in and around the overlap by about 24 meV.", "If the real crystal has a gap, even HSE06 may leave it too narrow or closed, since the structure was relaxed without one, which can move the bonds that set it.", "The undoped crystal's own electrons and holes change the coefficient by 10 μV/K or more up to 10²¹ per cm³ at 300 K, up to 10²¹ at 600 K and up to 10²¹ at 900 K, and the second set's often at heavier doping and lower temperature too. Those values, of which some even have their sign reversed, hang on the overlap, and on giving electrons and holes the same relaxation time.", "The undoped values hang on the overlap, and the coefficient above all on the assumption that electrons and holes have the same relaxation time.", "No doping that was calculated gives the coefficient the carriers' own sign, so they have no power factor."]}, "run_times": {"this_property": ["r²SCAN+SOC single point with band energies, 14 runs (20 atoms, 200 k-points): from 33 s (bands at 8 k-points) to 71 s (bands at 69 k-points) on 16 vCPUs, summing to 12 min.", "Gaussian-process model of a hybrid's correction to the bands, 5 runs: 1 to 2 s each on 4 vCPUs (AMD EPYC), summing to 9 s.", "HSE06+SOC single point with band energies, 5 runs (20 atoms, 18 k-points, light settings): from 8.6 min (bands at 9 k-points) to 12 min (bands at 12 k-points) on 32 vCPUs (AMD EPYC), summing to 52 min.", "BoltzTraP2, band interpolation and Boltzmann transport (20 atoms, 12 bands, 726 irreducible k-points): 19 s on 4 vCPUs (AMD EPYC).", "BoltzTraP2, band interpolation and search for valleys (20 atoms, 12 bands, 726 irreducible k-points): 15 s on 4 vCPUs (AMD EPYC).", "Together these used 31 vCPU-hours."]}}